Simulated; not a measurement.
{"material": "WC on β-Ga₂O₃(010)", "family": "contacts to zinc oxide and gallium oxide", "design": {"semiconductor": "beta-Ga2O3", "face": "(010)", "contact": "WC"}, "name": "WC on β-Ga₂O₃(010)", "semiconductor": "beta-Ga2O3", "semiconductor_face": "(010)", "contact": "WC", "contact_structure": "WC type", "contact_space_group": "P-6m2", "spin": "none, so any magnetic order is left out", "terminating_element": null, "segregated_element": null, "method": "Periodic cells of alternating semiconductor and contact, each with two interfaces and its own orientation of the contact, which takes the strain. The learned potential PET-MAD chose each cell's endings and arrangement. The DFT code then relaxed all but the semiconductor's middle in r²SCAN (PAW, 480 eV). A barrier joins r²SCAN's Fermi level to the bulk's HSE06 band edges through the electrostatic potential in that middle. It and the interface energy are means of the cell's two interfaces. The interface energy is against the bulk semiconductor and the strained contact, whose strain energy is the learned potential's, at the chemical potentials given, which are in the middle of any range that is left free, and against the pure element for any added atoms. That with no reservoir has each cell at the potentials that favour it least, of those that the two crystals allow. A relaxation has settled once its forces are under 0.12 eV/Å and the next step promises under 0.03 eV, or once they are under 0.35 eV/Å and two steps have gained under 0.03 eV.", "check_against_measurements": {"summary": "This method failed its comparison with measurements on such contacts. Against published electron barriers of 28 contacts on ZnO and β-Ga₂O₃, it was 0.57 eV off (root mean square), and 0.28 eV too low on average. The difference between two contacts was 0.75 eV off, which is worse than the 0.25 eV of predicting none, as it makes barriers vary with the metal far more than measured ones do. Compounds and interface energies are unchecked. That comparison came before the search was made to favour stoichiometric faces, and a rerun of most of its cases was still worse than predicting none. The calculated gaps of ZnO and β-Ga₂O₃ are only 2.50 and 4.19 eV, against a measured 3.35 (as quoted in Allen's thesis, University of Canterbury, 2008) and 4.88 (as quoted by Mock et al., Physical Review B 96, 245205, 2017), so hole barriers are probably too low. So these values are this method's, and aren't known to be a real contact's.", "properties": {}}, "notes": ["every interface is clean and at 0 K; the search lets the outer 3 to 4 Å of each crystal mix, which for a reactive metal can take up most or all of the contact, as that may be only 11 Å thick", "the search is short and can miss the lowest arrangement, and the barriers have no image lowering or band bending", "the k-mesh is shifted to leave out the zone's centre, so states at a band's very edge aren't sampled; a negative barrier means that the Fermi level lies in the band, and its size is rough", "in choosing the cells, any more or less O than a stoichiometric face has was priced at whichever end of the semiconductor's range of chemical potentials favours it least"], "caution": "Some of these results are doubtful; see the notes after them.", "electron_barrier_eV": 0.35, "hole_barrier_eV": 3.83, "hse06_band_gap_eV": 4.19, "interface_energy_J_per_m2": 3.32, "interface_energy_with_no_reservoir_J_per_m2": 3.57, "values_are": "means over the cells", "cells_without_a_result": 0, "barrier_standard_error_eV": 0.16, "barrier_standard_error_is": "from the 0.27 eV by which such a contact's cells usually scatter", "chemical_potentials_against_the_elements_eV": {"Ga": -2.61, "O": -1.74, "W": -0.23, "C": -0.23}, "cells": [{"contact_face": "(10-12)", "contact_strains_percent": [2.8, -0.3], "area_angstrom2": 69.1, "formula": "C36Ga56O85W40", "electron_barrier_eV": 0.2, "hole_barrier_eV": 3.98, "interface_energy_J_per_m2": 3.12, "rough_electron_barriers_at_the_semiconductors_upper_and_lower_faces_from_the_field_in_its_middle_eV": [0.49, -0.09], "k_mesh": [6, 2, 1], "largest_force_eV_per_angstrom": 0.107, "relaxation_settled": true, "thickest_mixed_layer_angstrom": 0.0, "contact_atoms": 76, "contact_atoms_over_3.6_angstrom_from_the_semiconductors": 46, "structure_from_the_learned_potential": {"lattice_angstrom": [[5.808, 0.0, 0.0], [2.884, 11.902, 0.0], [-1.268, 1.38, 34.276]], "species": ["C", "C", "C", "C", "W", "W", "W", "W", "C", "C", "C", "C", "W", "W", "W", "W", "C", "C", "C", "C", "W", "W", "W", "W", "O", "O", "Ga", "Ga", "O", "O", "O", "O", "Ga", "Ga", "O", "O", "O", "O", "Ga", "Ga", "O", "O", "Ga", "Ga", "O", "O", "O", "O", "Ga", "Ga", "Ga", "Ga", "Ga", "Ga", "O", "O", "O", "O", "O", "O", "Ga", "Ga", "Ga", "Ga", "O", "O", "O", "O", "O", "O", "Ga", "Ga", "Ga", "Ga", "O", "O", "O", "O", "O", "O", "Ga", "Ga", "Ga", "Ga", "O", "O", "O", "O", "O", "O", "Ga", "Ga", "Ga", "Ga", "O", "O", "O", "O", "O", "O", "Ga", "Ga", "Ga", "Ga", "O", "O", "O", "O", "O", "O", "Ga", "Ga", "Ga", "Ga", "O", "O", "O", "O", "O", "O", "Ga", "Ga", "Ga", "Ga", "O", "O", "O", "O", "O", "O", "Ga", "Ga", "Ga", "Ga", "O", "O", "O", "O", "O", "O", "Ga", "Ga", "O", "O", "O", "O", "O", "O", "Ga", "Ga", "O", "Ga", "Ga", "Ga", "O", "O", "O", "O", "O", "Ga", "O", "Ga", "Ga", "O", "O", "W", "W", "W", "W", "C", "C", "C", "C", "W", "W", "W", "W", "C", "C", "C", "C", "W", "W", "W", "W", "C", "C", "C", "C", "W", "W", "W", "W", "C", "C", "C", "C", "W", "W", "W", "W", "C", "C", "C", "C", "W", "W", "W", "W", "C", "C", "C", "C", "W", "W", "W", "W"], "cartesian_positions_angstrom": [[7.13, 10.362, -15.019], [4.224, 10.374, -14.99], [4.233, 4.393, -14.965], [1.332, 4.394, -14.96], [5.673, 8.905, -14.184], [2.786, 8.899, -14.177], [5.692, 2.922, -14.098], [2.784, 2.92, -14.092], [5.684, 6.629, -13.779], [2.779, 6.667, -13.768], [5.69, 0.692, -13.756], [2.8, 0.702, -13.747], [7.131, 11.141, -12.987], [4.237, 5.191, -12.915], [1.335, 5.186, -12.907], [4.225, 11.179, -12.889], [7.15, 8.914, -12.6], [4.217, 8.952, -12.595], [4.24, 2.954, -12.492], [1.325, 2.924, -12.465], [5.662, 7.518, -11.844], [2.789, 7.455, -11.759], [2.839, 1.412, -11.716], [5.639, 1.408, -11.717], [2.794, 5.418, -11.47], [1.362, 0.147, -10.823], [5.7, 4.409, -10.757], [7.199, 10.316, -10.605], [4.347, 7.604, -10.368], [7.004, 7.685, -10.366], [5.669, 2.683, -9.914], [2.74, 2.382, -9.563], [4.328, 1.35, -9.393], [4.291, 10.916, -9.312], [5.896, 10.016, -9.218], [2.664, 10.08, -9.218], [5.654, 5.496, -9.179], [2.643, 5.832, -8.988], [2.894, 4.103, -8.898], [5.711, 7.42, -8.961], [4.327, 0.317, -7.824], [1.463, 0.036, -7.737], [2.846, 6.986, -7.647], [7.231, 10.094, -7.686], [4.488, 7.827, -7.578], [1.495, 3.709, -7.562], [7.07, 8.017, -7.604], [4.139, 3.764, -7.487], [5.716, 4.69, -7.555], [1.449, 1.846, -7.431], [4.303, 10.877, -6.124], [4.357, 1.039, -6.113], [2.965, 4.077, -5.975], [5.705, 7.826, -6.06], [2.656, 10.074, -6.188], [5.95, 1.936, -6.07], [5.886, 9.902, -6.179], [2.763, 2.009, -6.034], [2.829, 5.982, -6.072], [5.844, 5.848, -6.129], [5.802, 4.873, -4.557], [2.89, 7.029, -4.557], [7.328, 10.013, -4.557], [1.364, 1.888, -4.557], [4.192, 3.996, -4.557], [4.5, 7.906, -4.557], [1.58, 3.888, -4.557], [7.111, 8.013, -4.557], [4.309, 0.045, -4.557], [4.382, 11.857, -4.557], [4.339, 10.824, -3.038], [4.352, 1.078, -3.038], [2.982, 4.062, -3.038], [5.709, 7.839, -3.038], [2.729, 9.947, -3.038], [5.962, 1.955, -3.038], [5.926, 9.839, -3.038], [2.766, 2.062, -3.038], [2.847, 5.996, -3.038], [5.844, 5.906, -3.038], [5.802, 4.873, -1.519], [2.89, 7.029, -1.519], [7.328, 10.013, -1.519], [1.364, 1.888, -1.519], [4.192, 3.996, -1.519], [4.5, 7.906, -1.519], [1.58, 3.888, -1.519], [7.111, 8.013, -1.519], [4.309, 0.045, -1.519], [4.382, 11.857, -1.519], [4.339, 10.824, 0.0], [4.352, 1.078, 0.0], [2.982, 4.062, 0.0], [5.709, 7.839, 0.0], [2.729, 9.947, 0.0], [5.962, 1.955, 0.0], [5.926, 9.839, 0.0], [2.766, 2.062, 0.0], [2.847, 5.996, 0.0], [5.844, 5.906, 0.0], [5.802, 4.873, 1.519], [2.89, 7.029, 1.519], [7.328, 10.013, 1.519], [1.364, 1.888, 1.519], [4.192, 3.996, 1.519], [4.5, 7.906, 1.519], [1.58, 3.888, 1.519], [7.111, 8.013, 1.519], [4.309, 0.045, 1.519], [4.382, 11.857, 1.519], [4.339, 10.824, 3.038], [4.352, 1.078, 3.038], [2.982, 4.062, 3.038], [5.709, 7.839, 3.038], [2.729, 9.947, 3.038], [5.962, 1.955, 3.038], [5.926, 9.839, 3.038], [2.766, 2.062, 3.038], [2.847, 5.996, 3.038], [5.844, 5.906, 3.038], [5.802, 4.873, 4.557], [2.89, 7.029, 4.557], [7.328, 10.013, 4.557], [1.364, 1.888, 4.557], [4.192, 3.996, 4.557], [4.5, 7.906, 4.557], [1.58, 3.888, 4.557], [7.111, 8.013, 4.557], [4.309, 0.045, 4.557], [4.382, 11.857, 4.557], [4.352, 10.868, 6.142], [4.36, 1.124, 6.002], [2.971, 4.126, 6.021], [5.689, 7.804, 6.034], [2.76, 9.939, 6.056], [5.971, 1.989, 6.064], [5.915, 9.81, 6.132], [2.78, 2.118, 6.122], [2.802, 6.023, 6.123], [5.835, 5.888, 6.122], [7.364, 9.982, 7.517], [1.373, 1.908, 7.557], [4.288, 0.036, 7.49], [4.411, 7.805, 7.566], [1.55, 3.98, 7.628], [4.176, 4.112, 7.591], [7.075, 7.95, 7.646], [4.362, 11.887, 7.715], [5.782, 4.978, 7.74], [2.817, 6.931, 7.753], [5.736, 2.293, 8.826], [4.256, 1.195, 8.869], [2.934, 4.067, 8.98], [5.584, 7.846, 8.984], [2.788, 9.844, 9.0], [2.727, 2.191, 9.093], [5.862, 9.729, 9.126], [5.845, 5.966, 9.345], [2.9, 5.868, 9.364], [4.298, 10.969, 9.407], [7.243, 11.893, 10.267], [7.336, 9.928, 10.388], [6.146, 2.643, 10.567], [4.479, 7.67, 10.756], [7.284, 7.683, 10.795], [2.966, 6.291, 11.432], [5.872, 6.257, 11.453], [2.795, 0.336, 11.579], [0.187, 0.291, 11.619], [5.854, 4.146, 11.882], [2.99, 4.128, 11.927], [2.965, 10.039, 11.986], [5.84, 10.086, 12.009], [4.42, 8.615, 12.654], [4.41, 2.663, 12.669], [7.311, 8.594, 12.708], [1.573, 2.674, 12.743], [4.421, 6.352, 13.061], [7.323, 6.348, 13.069], [4.414, 0.438, 13.158], [1.519, 0.436, 13.258], [2.976, 4.897, 13.905], [5.876, 4.885, 13.91], [5.865, 10.853, 13.965], [2.945, 10.842, 13.964], [5.862, 8.63, 14.358], [2.962, 8.623, 14.358], [5.871, 2.702, 14.364], [2.988, 2.702, 14.382], [4.419, 7.158, 15.159], [7.32, 7.152, 15.168], [4.428, 1.229, 15.179], [1.52, 1.231, 15.209], [1.514, 4.947, 15.588], [4.428, 4.952, 15.585], [4.404, 10.875, 15.628], [7.313, 10.891, 15.612], [5.864, 9.417, 16.416], [2.96, 9.415, 16.415], [5.875, 3.487, 16.416], [2.976, 3.488, 16.417], [2.966, 7.198, 16.823], [5.867, 7.199, 16.824], [2.979, 1.269, 16.832], [5.874, 1.273, 16.836], [7.314, 11.694, 17.642], [4.408, 11.694, 17.645], [1.515, 5.73, 17.657], [4.421, 5.73, 17.654], [4.41, 9.458, 18.058], [7.317, 9.462, 18.055], [4.426, 3.528, 18.073], [1.517, 3.527, 18.079], [5.878, 2.054, 18.9], [2.976, 2.057, 18.878], [2.964, 7.986, 18.874], [5.866, 7.989, 18.878]]}, "structure_relaxed_in_r2scan": {"lattice_angstrom": [[5.808, 0.0, 0.0], [2.884, 11.902, 0.0], [-1.254, 1.486, 34.265]], "species": ["C", "C", "C", "C", "W", "W", "W", "W", "C", "C", "C", "C", "W", "W", "W", "W", "C", "C", "C", "C", "W", "W", "W", "W", "O", "O", "Ga", "Ga", "O", "O", "O", "O", "Ga", "Ga", "O", "O", "O", "O", "Ga", "Ga", "O", "O", "Ga", "Ga", "O", "O", "O", "O", "Ga", "Ga", "Ga", "Ga", "Ga", "Ga", "O", "O", "O", "O", "O", "O", "Ga", "Ga", "Ga", "Ga", "O", "O", "O", "O", "O", "O", "Ga", "Ga", "Ga", "Ga", "O", "O", "O", "O", "O", "O", "Ga", "Ga", "Ga", "Ga", "O", "O", "O", "O", "O", "O", "Ga", "Ga", "Ga", "Ga", "O", "O", "O", "O", "O", "O", "Ga", "Ga", "Ga", "Ga", "O", "O", "O", "O", "O", "O", "Ga", "Ga", "Ga", "Ga", "O", "O", "O", "O", "O", "O", "Ga", "Ga", "Ga", "Ga", "O", "O", "O", "O", "O", "O", "Ga", "Ga", "Ga", "Ga", "O", "O", "O", "O", "O", "O", "Ga", "Ga", "O", "O", "O", "O", "O", "O", "Ga", "Ga", "O", "Ga", "Ga", "Ga", "O", "O", "O", "O", "O", "Ga", "O", "Ga", "Ga", "O", "O", "W", "W", "W", "W", "C", "C", "C", "C", "W", "W", "W", "W", "C", "C", "C", "C", "W", "W", "W", "W", "C", "C", "C", "C", "W", "W", "W", "W", "C", "C", "C", "C", "W", "W", "W", "W", "C", "C", "C", "C", "W", "W", "W", "W", "C", "C", "C", "C", "W", "W", "W", "W"], "cartesian_positions_angstrom": [[7.13, 10.313, -15.033], [4.221, 10.331, -15.005], [4.228, 4.344, -14.963], [1.332, 4.346, -14.962], [5.675, 8.829, -14.259], [2.779, 8.829, -14.253], [5.677, 2.887, -14.141], [2.782, 2.881, -14.135], [5.68, 6.588, -13.81], [2.778, 6.624, -13.807], [5.68, 0.647, -13.73], [2.801, 0.658, -13.724], [7.136, 11.044, -12.974], [4.238, 5.177, -12.952], [1.323, 5.174, -12.958], [4.221, 11.08, -12.934], [7.136, 8.821, -12.72], [4.224, 8.864, -12.664], [4.227, 2.899, -12.465], [1.306, 2.898, -12.494], [5.662, 7.521, -11.898], [2.783, 7.455, -11.808], [2.717, 1.405, -11.784], [5.697, 1.403, -11.753], [2.776, 5.444, -11.532], [1.349, 0.063, -10.745], [5.684, 4.282, -10.769], [7.175, 10.273, -10.571], [4.356, 7.579, -10.407], [7.003, 7.703, -10.401], [5.652, 2.62, -9.813], [2.64, 2.3, -9.219], [4.259, 1.269, -9.437], [4.276, 10.862, -9.263], [5.876, 9.951, -9.156], [2.653, 10.023, -9.169], [5.705, 5.497, -9.193], [2.713, 5.816, -9.017], [2.884, 4.092, -8.798], [5.703, 7.433, -9.003], [4.307, 0.244, -7.804], [1.453, 0.002, -7.699], [2.841, 6.973, -7.665], [7.23, 10.093, -7.668], [4.486, 7.81, -7.59], [1.512, 3.79, -7.429], [7.063, 7.987, -7.596], [4.169, 3.821, -7.433], [5.735, 4.742, -7.554], [1.527, 1.858, -7.52], [4.301, 10.877, -6.128], [4.384, 1.047, -6.14], [2.954, 4.082, -5.976], [5.7, 7.832, -6.084], [2.66, 10.046, -6.149], [5.999, 1.899, -6.095], [5.887, 9.881, -6.137], [2.781, 2.006, -6.024], [2.83, 5.995, -6.062], [5.828, 5.875, -6.092], [5.802, 4.873, -4.557], [2.89, 7.029, -4.557], [7.328, 10.013, -4.557], [1.364, 1.888, -4.557], [4.192, 3.996, -4.557], [4.5, 7.906, -4.557], [1.58, 3.888, -4.557], [7.111, 8.013, -4.557], [4.309, 0.045, -4.557], [4.382, 11.857, -4.557], [4.339, 10.824, -3.038], [4.352, 1.078, -3.038], [2.982, 4.062, -3.038], [5.709, 7.839, -3.038], [2.729, 9.947, -3.038], [5.962, 1.955, -3.038], [5.926, 9.839, -3.038], [2.766, 2.062, -3.038], [2.847, 5.996, -3.038], [5.844, 5.906, -3.038], [5.802, 4.873, -1.519], [2.89, 7.029, -1.519], [7.328, 10.013, -1.519], [1.364, 1.888, -1.519], [4.192, 3.996, -1.519], [4.5, 7.906, -1.519], [1.58, 3.888, -1.519], [7.111, 8.013, -1.519], [4.309, 0.045, -1.519], [4.382, 11.857, -1.519], [4.339, 10.824, 0.0], [4.352, 1.078, 0.0], [2.982, 4.062, 0.0], [5.709, 7.839, 0.0], [2.729, 9.947, 0.0], [5.962, 1.955, 0.0], [5.926, 9.839, 0.0], [2.766, 2.062, 0.0], [2.847, 5.996, 0.0], [5.844, 5.906, 0.0], [5.802, 4.873, 1.519], [2.89, 7.029, 1.519], [7.328, 10.013, 1.519], [1.364, 1.888, 1.519], [4.192, 3.996, 1.519], [4.5, 7.906, 1.519], [1.58, 3.888, 1.519], [7.111, 8.013, 1.519], [4.309, 0.045, 1.519], [4.382, 11.857, 1.519], [4.339, 10.824, 3.038], [4.352, 1.078, 3.038], [2.982, 4.062, 3.038], [5.709, 7.839, 3.038], [2.729, 9.947, 3.038], [5.962, 1.955, 3.038], [5.926, 9.839, 3.038], [2.766, 2.062, 3.038], [2.847, 5.996, 3.038], [5.844, 5.906, 3.038], [5.802, 4.873, 4.557], [2.89, 7.029, 4.557], [7.328, 10.013, 4.557], [1.364, 1.888, 4.557], [4.192, 3.996, 4.557], [4.5, 7.906, 4.557], [1.58, 3.888, 4.557], [7.111, 8.013, 4.557], [4.309, 0.045, 4.557], [4.382, 11.857, 4.557], [4.348, 10.86, 6.147], [4.365, 1.13, 6.002], [2.976, 4.126, 6.065], [5.688, 7.801, 6.062], [2.752, 9.942, 6.036], [5.978, 1.985, 6.044], [5.912, 9.811, 6.083], [2.78, 2.117, 6.088], [2.81, 6.025, 6.109], [5.826, 5.88, 6.109], [7.354, 9.97, 7.527], [1.379, 1.911, 7.574], [4.281, 0.021, 7.449], [4.412, 7.81, 7.556], [1.562, 3.972, 7.625], [4.172, 4.122, 7.613], [7.071, 7.946, 7.603], [4.361, 11.894, 7.677], [5.79, 4.978, 7.749], [2.818, 6.926, 7.76], [5.742, 2.256, 8.805], [4.258, 1.177, 8.831], [2.938, 4.063, 9.056], [5.569, 7.86, 9.009], [2.788, 9.875, 8.98], [2.741, 2.176, 9.063], [5.891, 9.749, 9.059], [5.837, 5.982, 9.321], [2.876, 5.885, 9.35], [4.316, 10.969, 9.402], [7.255, 11.911, 10.231], [7.345, 9.947, 10.413], [5.99, 2.774, 10.564], [4.494, 7.709, 10.718], [7.277, 7.746, 10.766], [2.962, 6.328, 11.448], [5.888, 6.315, 11.481], [2.802, 0.383, 11.548], [0.208, 0.374, 11.605], [5.909, 4.201, 11.902], [2.989, 4.208, 11.858], [2.978, 10.108, 11.963], [5.832, 10.16, 11.966], [4.421, 8.67, 12.642], [4.429, 2.717, 12.675], [7.32, 8.648, 12.71], [1.573, 2.747, 12.734], [4.431, 6.432, 13.052], [7.337, 6.429, 13.071], [4.437, 0.52, 13.126], [1.533, 0.483, 13.215], [2.99, 4.977, 13.898], [5.889, 4.958, 13.902], [5.879, 10.92, 13.939], [2.951, 10.915, 13.942], [5.866, 8.702, 14.313], [2.975, 8.691, 14.311], [5.888, 2.766, 14.342], [2.995, 2.777, 14.343], [4.429, 7.223, 15.141], [7.332, 7.216, 15.152], [4.439, 1.288, 15.162], [1.537, 1.294, 15.186], [1.533, 5.007, 15.57], [4.433, 5.011, 15.567], [4.419, 10.948, 15.582], [7.321, 10.953, 15.573], [5.873, 9.484, 16.374], [2.971, 9.484, 16.373], [5.885, 3.551, 16.393], [2.987, 3.554, 16.397], [2.977, 7.254, 16.79], [5.88, 7.252, 16.791], [2.991, 1.331, 16.806], [5.886, 1.329, 16.811], [7.325, 11.765, 17.602], [4.42, 11.766, 17.604], [1.526, 5.792, 17.627], [4.43, 5.801, 17.622], [4.423, 9.522, 17.997], [7.328, 9.518, 18.004], [4.435, 3.581, 18.06], [1.529, 3.579, 18.062], [5.886, 2.109, 18.87], [2.988, 2.115, 18.866], [2.98, 8.055, 18.822], [5.874, 8.054, 18.823]]}}, {"contact_face": "(10-10)", "contact_strains_percent": [2.4, 2.1], "area_angstrom2": 69.1, "formula": "C40Ga64O96W48", "electron_barrier_eV": 0.47, "hole_barrier_eV": 3.72, "interface_energy_J_per_m2": 3.44, "rough_electron_barriers_at_the_semiconductors_upper_and_lower_faces_from_the_field_in_its_middle_eV": [0.55, 0.4], "k_mesh": [6, 2, 1], "largest_force_eV_per_angstrom": 0.183, "relaxation_settled": true, "thickest_mixed_layer_angstrom": 0.0, "contact_atoms": 88, "contact_atoms_over_3.6_angstrom_from_the_semiconductors": 59, "structure_from_the_learned_potential": {"lattice_angstrom": [[5.808, 0.0, 0.0], [2.884, 11.902, 0.0], [-1.19, 5.475, 39.235]], "species": ["W", "W", "W", "W", "W", "W", "W", "W", "C", "C", "C", "C", "C", "C", "C", "C", "W", "W", "W", "W", "W", "W", "W", "W", "O", "O", "Ga", "O", "O", "Ga", "O", "O", "Ga", "Ga", "Ga", "Ga", "O", "O", "O", "O", "Ga", "O", "O", "Ga", "O", "Ga", "O", "O", "O", "Ga", "O", "Ga", "O", "Ga", "O", "Ga", "O", "O", "O", "O", "O", "Ga", "Ga", "Ga", "Ga", "Ga", "Ga", "Ga", "O", "O", "O", "O", "O", "O", "Ga", "Ga", "Ga", "Ga", "O", "O", "O", "O", "O", "O", "Ga", "Ga", "Ga", "Ga", "O", "O", "O", "O", "O", "O", "Ga", "Ga", "Ga", "Ga", "O", "O", "O", "O", "O", "O", "Ga", "Ga", "Ga", "Ga", "O", "O", "O", "O", "O", "O", "Ga", "Ga", "Ga", "Ga", "O", "O", "O", "O", "O", "O", "Ga", "Ga", "Ga", "Ga", "O", "O", "O", "O", "O", "O", "Ga", "Ga", "Ga", "Ga", "O", "O", "O", "O", "O", "O", "Ga", "Ga", "Ga", "Ga", "O", "O", "O", "O", "O", "O", "Ga", "Ga", "Ga", "O", "Ga", "O", "O", "O", "O", "O", "O", "O", "Ga", "O", "O", "O", "Ga", "O", "Ga", "Ga", "Ga", "Ga", "O", "O", "O", "Ga", "Ga", "O", "O", "O", "W", "W", "W", "W", "W", "W", "W", "W", "C", "C", "C", "C", "C", "C", "C", "C", "W", "W", "W", "W", "W", "W", "W", "W", "C", "C", "C", "C", "C", "C", "C", "C", "W", "W", "W", "W", "W", "W", "W", "W", "C", "C", "C", "C", "C", "C", "C", "C", "W", "W", "W", "W", "W", "W", "W", "W", "C", "C", "C", "C", "C", "C", "C", "C"], "cartesian_positions_angstrom": [[5.517, 9.818, -16.71], [2.614, 9.78, -16.663], [5.536, 3.85, -16.624], [2.632, 3.85, -16.616], [2.632, 0.886, -16.613], [5.542, 0.873, -16.594], [2.623, 6.821, -16.572], [5.526, 6.816, -16.564], [7.009, 11.288, -15.848], [4.017, 11.28, -15.796], [1.176, 2.364, -15.767], [4.044, 8.302, -15.756], [6.98, 8.291, -15.761], [6.972, 5.327, -15.739], [4.098, 2.371, -15.742], [4.082, 5.319, -15.701], [5.547, 11.235, -14.291], [5.512, 8.686, -14.256], [2.651, 2.362, -14.202], [8.361, 10.871, -14.199], [5.549, 5.204, -14.111], [5.57, 2.473, -14.113], [2.668, 5.32, -14.103], [2.611, 8.23, -14.066], [1.249, 3.856, -13.487], [2.707, 6.781, -12.594], [4.142, 0.645, -12.427], [2.643, 9.836, -12.257], [5.648, 1.978, -12.182], [4.378, 10.7, -12.18], [5.751, 5.771, -12.151], [2.751, 2.036, -12.098], [3.434, 3.878, -12.069], [5.764, 7.692, -11.996], [2.908, 7.091, -10.745], [1.309, 1.868, -10.725], [7.142, 11.84, -10.696], [4.276, 11.784, -10.68], [1.672, 3.859, -10.639], [7.111, 8.064, -10.601], [5.939, 4.828, -10.582], [4.52, 7.93, -10.571], [4.314, 3.981, -10.501], [7.467, 9.996, -10.515], [2.852, 6.015, -9.242], [4.344, 1.057, -9.189], [5.968, 1.909, -9.189], [2.761, 2.019, -9.162], [5.964, 9.842, -9.144], [4.395, 10.841, -9.098], [5.889, 5.921, -9.112], [2.958, 4.042, -9.089], [2.816, 9.892, -9.063], [5.713, 7.842, -9.02], [4.337, 0.042, -7.638], [2.887, 7.003, -7.644], [1.566, 3.879, -7.636], [4.172, 4.011, -7.603], [4.411, 11.852, -7.589], [7.123, 8.015, -7.607], [4.49, 7.901, -7.572], [1.367, 1.875, -7.615], [5.791, 4.865, -7.588], [7.353, 10.019, -7.548], [4.352, 10.82, -6.057], [4.355, 1.073, -6.088], [2.981, 4.063, -6.05], [5.71, 7.827, -6.039], [2.748, 9.932, -6.069], [5.963, 1.963, -6.108], [5.934, 9.832, -6.1], [2.771, 2.066, -6.108], [2.84, 5.998, -6.105], [5.853, 5.9, -6.085], [5.802, 4.873, -4.557], [2.89, 7.029, -4.557], [7.328, 10.013, -4.557], [1.364, 1.888, -4.557], [4.192, 3.996, -4.557], [4.5, 7.906, -4.557], [1.58, 3.888, -4.557], [7.111, 8.013, -4.557], [4.309, 0.045, -4.557], [4.382, 11.857, -4.557], [4.339, 10.824, -3.038], [4.352, 1.078, -3.038], [2.982, 4.062, -3.038], [5.709, 7.839, -3.038], [2.729, 9.947, -3.038], [5.962, 1.955, -3.038], [5.926, 9.839, -3.038], [2.766, 2.062, -3.038], [2.847, 5.996, -3.038], [5.844, 5.906, -3.038], [5.802, 4.873, -1.519], [2.89, 7.029, -1.519], [7.328, 10.013, -1.519], [1.364, 1.888, -1.519], [4.192, 3.996, -1.519], [4.5, 7.906, -1.519], [1.58, 3.888, -1.519], [7.111, 8.013, -1.519], [4.309, 0.045, -1.519], [4.382, 11.857, -1.519], [4.339, 10.824, 0.0], [4.352, 1.078, 0.0], [2.982, 4.062, 0.0], [5.709, 7.839, 0.0], [2.729, 9.947, 0.0], [5.962, 1.955, 0.0], [5.926, 9.839, 0.0], [2.766, 2.062, 0.0], [2.847, 5.996, 0.0], [5.844, 5.906, 0.0], [5.802, 4.873, 1.519], [2.89, 7.029, 1.519], [7.328, 10.013, 1.519], [1.364, 1.888, 1.519], [4.192, 3.996, 1.519], [4.5, 7.906, 1.519], [1.58, 3.888, 1.519], [7.111, 8.013, 1.519], [4.309, 0.045, 1.519], [4.382, 11.857, 1.519], [4.339, 10.824, 3.038], [4.352, 1.078, 3.038], [2.982, 4.062, 3.038], [5.709, 7.839, 3.038], [2.729, 9.947, 3.038], [5.962, 1.955, 3.038], [5.926, 9.839, 3.038], [2.766, 2.062, 3.038], [2.847, 5.996, 3.038], [5.844, 5.906, 3.038], [5.802, 4.873, 4.557], [2.89, 7.029, 4.557], [7.328, 10.013, 4.557], [1.364, 1.888, 4.557], [4.192, 3.996, 4.557], [4.5, 7.906, 4.557], [1.58, 3.888, 4.557], [7.111, 8.013, 4.557], [4.309, 0.045, 4.557], [4.382, 11.857, 4.557], [4.345, 10.848, 6.101], [4.348, 1.077, 6.053], [2.983, 4.085, 6.068], [5.695, 7.832, 6.069], [2.745, 9.945, 6.075], [5.962, 1.942, 6.078], [5.924, 9.841, 6.097], [2.765, 2.062, 6.099], [2.855, 6.014, 6.098], [5.835, 5.909, 6.101], [7.314, 10.024, 7.52], [1.383, 1.879, 7.532], [2.888, 7.076, 7.587], [1.575, 3.905, 7.606], [5.797, 4.88, 7.624], [7.101, 8.023, 7.651], [4.288, 0.066, 7.601], [4.198, 3.969, 7.629], [4.487, 7.971, 7.648], [4.404, 11.817, 7.705], [5.98, 1.927, 9.035], [2.683, 9.969, 9.051], [4.326, 1.209, 9.045], [2.879, 5.994, 9.086], [2.714, 2.088, 9.088], [5.792, 5.974, 9.134], [2.972, 4.074, 9.13], [5.944, 9.802, 9.133], [5.69, 7.861, 9.171], [4.328, 10.728, 9.214], [7.308, 10.298, 10.45], [1.326, 1.962, 10.475], [1.496, 3.939, 10.547], [4.323, 3.753, 10.603], [4.246, 0.294, 10.605], [2.937, 6.829, 10.676], [5.747, 5.111, 10.756], [4.415, 8.039, 10.83], [7.156, 7.843, 11.01], [4.333, 10.924, 11.09], [4.351, 9.374, 12.519], [4.341, 3.377, 12.621], [1.436, 0.41, 12.62], [4.36, 0.413, 12.629], [7.242, 9.275, 12.674], [1.451, 3.39, 12.698], [7.211, 6.389, 12.715], [4.387, 6.379, 12.723], [2.898, 4.884, 13.422], [5.81, 10.824, 13.414], [2.858, 10.821, 13.422], [2.932, 7.883, 13.435], [2.904, 1.896, 13.435], [5.789, 1.896, 13.452], [5.755, 7.884, 13.458], [5.8, 4.856, 13.489], [7.24, 10.82, 15.11], [4.337, 10.819, 15.111], [4.343, 4.85, 15.12], [4.35, 1.88, 15.12], [4.342, 7.856, 15.12], [1.45, 4.844, 15.127], [7.249, 7.835, 15.127], [1.448, 1.885, 15.131], [2.899, 3.365, 15.952], [5.795, 3.366, 15.959], [5.795, 6.348, 15.956], [5.786, 9.332, 15.951], [2.896, 0.394, 15.95], [2.891, 6.35, 15.952], [2.887, 9.331, 15.951], [5.806, 0.394, 15.953], [4.356, 0.392, 17.623], [1.452, 0.392, 17.623], [1.447, 3.37, 17.621], [7.251, 6.354, 17.62], [7.245, 9.326, 17.626], [4.35, 3.37, 17.625], [4.346, 6.352, 17.62], [4.341, 9.33, 17.624], [2.898, 1.877, 18.451], [5.802, 1.877, 18.451], [5.798, 4.865, 18.446], [5.793, 7.841, 18.455], [5.789, 10.812, 18.461], [2.894, 4.865, 18.445], [2.889, 7.842, 18.455], [2.883, 10.811, 18.462], [7.244, 10.812, 20.136], [4.339, 10.81, 20.133], [1.449, 1.872, 20.12], [1.445, 4.865, 20.108], [7.249, 7.84, 20.124], [4.354, 1.872, 20.118], [4.349, 4.864, 20.105], [4.345, 7.839, 20.123], [2.898, 0.392, 20.972], [5.81, 0.39, 20.971], [5.797, 3.37, 20.915], [5.79, 6.351, 20.946], [5.794, 9.326, 20.946], [2.899, 3.369, 20.912], [2.898, 6.355, 20.942], [2.888, 9.326, 20.945]]}, "structure_relaxed_in_r2scan": {"lattice_angstrom": [[5.808, 0.0, 0.0], [2.884, 11.902, 0.0], [-1.326, 5.403, 39.261]], "species": ["W", "W", "W", "W", "W", "W", "W", "W", "C", "C", "C", "C", "C", "C", "C", "C", "W", "W", "W", "W", "W", "W", "W", "W", "O", "O", "Ga", "O", "O", "Ga", "O", "O", "Ga", "Ga", "Ga", "Ga", "O", "O", "O", "O", "Ga", "O", "O", "Ga", "O", "Ga", "O", "O", "O", "Ga", "O", "Ga", "O", "Ga", "O", "Ga", "O", "O", "O", "O", "O", "Ga", "Ga", "Ga", "Ga", "Ga", "Ga", "Ga", "O", "O", "O", "O", "O", "O", "Ga", "Ga", "Ga", "Ga", "O", "O", "O", "O", "O", "O", "Ga", "Ga", "Ga", "Ga", "O", "O", "O", "O", "O", "O", "Ga", "Ga", "Ga", "Ga", "O", "O", "O", "O", "O", "O", "Ga", "Ga", "Ga", "Ga", "O", "O", "O", "O", "O", "O", "Ga", "Ga", "Ga", "Ga", "O", "O", "O", "O", "O", "O", "Ga", "Ga", "Ga", "Ga", "O", "O", "O", "O", "O", "O", "Ga", "Ga", "Ga", "Ga", "O", "O", "O", "O", "O", "O", "Ga", "Ga", "Ga", "Ga", "O", "O", "O", "O", "O", "O", "Ga", "Ga", "Ga", "O", "Ga", "O", "O", "O", "O", "O", "O", "O", "Ga", "O", "O", "O", "Ga", "O", "Ga", "Ga", "Ga", "Ga", "O", "O", "O", "Ga", "Ga", "O", "O", "O", "W", "W", "W", "W", "W", "W", "W", "W", "C", "C", "C", "C", "C", "C", "C", "C", "W", "W", "W", "W", "W", "W", "W", "W", "C", "C", "C", "C", "C", "C", "C", "C", "W", "W", "W", "W", "W", "W", "W", "W", "C", "C", "C", "C", "C", "C", "C", "C", "W", "W", "W", "W", "W", "W", "W", "W", "C", "C", "C", "C", "C", "C", "C", "C"], "cartesian_positions_angstrom": [[5.606, 9.824, -16.722], [2.709, 9.751, -16.673], [5.624, 3.85, -16.652], [2.714, 3.833, -16.66], [2.717, 0.888, -16.632], [5.626, 0.851, -16.604], [2.718, 6.805, -16.609], [5.62, 6.805, -16.616], [7.102, 11.273, -15.819], [4.111, 11.268, -15.798], [1.255, 2.353, -15.807], [4.152, 8.284, -15.798], [7.094, 8.271, -15.758], [7.048, 5.322, -15.778], [4.168, 2.35, -15.766], [4.205, 5.316, -15.778], [5.617, 11.143, -14.288], [5.606, 8.641, -14.296], [2.705, 2.41, -14.232], [8.466, 10.757, -14.206], [5.602, 5.305, -14.131], [5.612, 2.475, -14.14], [2.795, 5.305, -14.184], [2.771, 8.004, -14.012], [1.212, 3.898, -13.504], [2.691, 6.731, -12.494], [4.202, 0.665, -12.485], [2.736, 9.787, -12.214], [5.666, 1.968, -12.176], [4.422, 10.757, -12.176], [5.728, 5.802, -12.151], [2.739, 2.006, -12.104], [3.215, 3.896, -11.984], [5.7, 7.719, -11.997], [2.879, 7.106, -10.687], [1.256, 1.841, -10.772], [7.152, 11.845, -10.701], [4.264, 11.813, -10.645], [1.656, 3.866, -10.633], [7.082, 8.074, -10.565], [5.886, 4.824, -10.617], [4.5, 7.924, -10.527], [4.279, 3.963, -10.481], [7.485, 10.004, -10.579], [2.835, 6.006, -9.196], [4.336, 1.053, -9.211], [5.957, 1.926, -9.18], [2.761, 2.038, -9.119], [5.957, 9.847, -9.089], [4.385, 10.837, -9.102], [5.887, 5.906, -9.119], [2.967, 4.032, -9.063], [2.796, 9.904, -9.066], [5.716, 7.847, -9.033], [4.334, 0.051, -7.638], [2.887, 7.003, -7.627], [1.57, 3.876, -7.606], [4.184, 4.018, -7.573], [4.395, 11.852, -7.583], [7.118, 8.01, -7.582], [4.494, 7.887, -7.558], [1.361, 1.869, -7.637], [5.799, 4.878, -7.595], [7.338, 10.028, -7.577], [4.343, 10.822, -6.068], [4.354, 1.072, -6.101], [2.978, 4.056, -6.06], [5.716, 7.833, -6.055], [2.734, 9.946, -6.069], [5.969, 1.951, -6.097], [5.928, 9.838, -6.074], [2.769, 2.064, -6.08], [2.837, 5.995, -6.086], [5.854, 5.903, -6.073], [5.802, 4.873, -4.557], [2.89, 7.029, -4.557], [7.328, 10.013, -4.557], [1.364, 1.888, -4.557], [4.192, 3.996, -4.557], [4.5, 7.906, -4.557], [1.58, 3.888, -4.557], [7.111, 8.013, -4.557], [4.309, 0.045, -4.557], [4.382, 11.857, -4.557], [4.339, 10.824, -3.038], [4.352, 1.078, -3.038], [2.982, 4.062, -3.038], [5.709, 7.839, -3.038], [2.729, 9.947, -3.038], [5.962, 1.955, -3.038], [5.926, 9.839, -3.038], [2.766, 2.062, -3.038], [2.847, 5.996, -3.038], [5.844, 5.906, -3.038], [5.802, 4.873, -1.519], [2.89, 7.029, -1.519], [7.328, 10.013, -1.519], [1.364, 1.888, -1.519], [4.192, 3.996, -1.519], [4.5, 7.906, -1.519], [1.58, 3.888, -1.519], [7.111, 8.013, -1.519], [4.309, 0.045, -1.519], [4.382, 11.857, -1.519], [4.339, 10.824, 0.0], [4.352, 1.078, 0.0], [2.982, 4.062, 0.0], [5.709, 7.839, 0.0], [2.729, 9.947, 0.0], [5.962, 1.955, 0.0], [5.926, 9.839, 0.0], [2.766, 2.062, 0.0], [2.847, 5.996, 0.0], [5.844, 5.906, 0.0], [5.802, 4.873, 1.519], [2.89, 7.029, 1.519], [7.328, 10.013, 1.519], [1.364, 1.888, 1.519], [4.192, 3.996, 1.519], [4.5, 7.906, 1.519], [1.58, 3.888, 1.519], [7.111, 8.013, 1.519], [4.309, 0.045, 1.519], [4.382, 11.857, 1.519], [4.339, 10.824, 3.038], [4.352, 1.078, 3.038], [2.982, 4.062, 3.038], [5.709, 7.839, 3.038], [2.729, 9.947, 3.038], [5.962, 1.955, 3.038], [5.926, 9.839, 3.038], [2.766, 2.062, 3.038], [2.847, 5.996, 3.038], [5.844, 5.906, 3.038], [5.802, 4.873, 4.557], [2.89, 7.029, 4.557], [7.328, 10.013, 4.557], [1.364, 1.888, 4.557], [4.192, 3.996, 4.557], [4.5, 7.906, 4.557], [1.58, 3.888, 4.557], [7.111, 8.013, 4.557], [4.309, 0.045, 4.557], [4.382, 11.857, 4.557], [4.346, 10.851, 6.117], [4.343, 1.076, 6.066], [2.975, 4.079, 6.093], [5.701, 7.834, 6.099], [2.74, 9.967, 6.059], [5.961, 1.926, 6.059], [5.926, 9.849, 6.072], [2.759, 2.057, 6.071], [2.86, 6.008, 6.082], [5.826, 5.907, 6.083], [7.311, 10.017, 7.53], [1.368, 1.879, 7.54], [2.906, 7.069, 7.585], [1.559, 3.9, 7.574], [5.789, 4.885, 7.618], [7.119, 8.023, 7.599], [4.267, 0.057, 7.585], [4.184, 3.978, 7.632], [4.505, 7.967, 7.632], [4.4, 11.818, 7.706], [5.923, 1.906, 9.007], [2.682, 10.01, 9.037], [4.284, 1.135, 9.08], [2.86, 5.982, 9.068], [2.71, 2.098, 9.068], [5.786, 5.975, 9.1], [2.97, 4.081, 9.159], [5.966, 9.815, 9.096], [5.706, 7.866, 9.223], [4.344, 10.698, 9.223], [7.327, 10.233, 10.49], [1.27, 1.973, 10.464], [1.478, 3.903, 10.483], [4.326, 3.877, 10.707], [4.113, 0.229, 10.647], [2.919, 6.886, 10.659], [5.842, 5.144, 10.751], [4.332, 8.151, 10.644], [7.08, 7.82, 10.852], [4.331, 10.899, 11.085], [4.309, 9.286, 12.478], [4.303, 3.224, 12.621], [1.374, 0.393, 12.604], [4.365, 0.32, 12.72], [7.19, 9.212, 12.714], [1.42, 3.26, 12.753], [7.184, 6.306, 12.735], [4.309, 6.28, 12.76], [2.863, 4.78, 13.442], [5.753, 10.716, 13.429], [2.847, 10.73, 13.445], [2.897, 7.799, 13.416], [2.863, 1.79, 13.499], [5.761, 1.807, 13.528], [5.698, 7.762, 13.416], [5.734, 4.732, 13.476], [7.196, 10.728, 15.136], [4.299, 10.725, 15.126], [4.303, 4.751, 15.139], [4.308, 1.786, 15.175], [4.292, 7.772, 15.121], [1.396, 4.761, 15.148], [7.205, 7.757, 15.149], [1.41, 1.795, 15.184], [2.856, 3.284, 15.982], [5.756, 3.28, 15.988], [5.75, 6.264, 15.965], [5.74, 9.234, 15.958], [2.849, 0.296, 15.977], [2.849, 6.273, 15.961], [2.851, 9.24, 15.961], [5.775, 0.298, 15.977], [4.313, 0.303, 17.646], [1.408, 0.302, 17.642], [1.403, 3.287, 17.647], [7.204, 6.264, 17.632], [7.2, 9.239, 17.637], [4.306, 3.284, 17.647], [4.3, 6.262, 17.63], [4.296, 9.238, 17.639], [2.858, 1.791, 18.467], [5.761, 1.791, 18.467], [5.754, 4.781, 18.46], [5.749, 7.75, 18.46], [5.746, 10.722, 18.467], [2.853, 4.781, 18.462], [2.847, 7.749, 18.46], [2.842, 10.719, 18.468], [7.199, 10.721, 20.134], [4.294, 10.725, 20.138], [1.406, 1.791, 20.128], [1.399, 4.783, 20.125], [7.202, 7.752, 20.131], [4.31, 1.785, 20.129], [4.304, 4.778, 20.129], [4.297, 7.746, 20.133], [2.86, 0.304, 20.972], [5.767, 0.306, 20.97], [5.754, 3.285, 20.924], [5.742, 6.269, 20.968], [5.748, 9.238, 20.95], [2.856, 3.284, 20.929], [2.856, 6.267, 20.974], [2.842, 9.233, 20.955]]}}, {"contact_face": "(10-10)", "contact_strains_percent": [4.9, -0.3], "area_angstrom2": 69.1, "formula": "C40Ga60O90W48", "electron_barrier_eV": 0.38, "hole_barrier_eV": 3.8, "interface_energy_J_per_m2": 3.39, "rough_electron_barriers_at_the_semiconductors_upper_and_lower_faces_from_the_field_in_its_middle_eV": [0.48, 0.29], "k_mesh": [6, 2, 1], "largest_force_eV_per_angstrom": 0.073, "relaxation_settled": true, "thickest_mixed_layer_angstrom": 0.0, "contact_atoms": 88, "contact_atoms_over_3.6_angstrom_from_the_semiconductors": 62, "structure_from_the_learned_potential": {"lattice_angstrom": [[5.808, 0.0, 0.0], [2.884, 11.902, 0.0], [-1.506, -5.868, 37.634]], "species": ["W", "W", "W", "W", "W", "W", "W", "W", "C", "C", "C", "C", "C", "C", "C", "C", "W", "W", "W", "W", "W", "W", "W", "W", "O", "O", "O", "Ga", "Ga", "O", "O", "O", "Ga", "Ga", "Ga", "Ga", "O", "O", "Ga", "O", "O", "O", "Ga", "O", "O", "O", "O", "O", "Ga", "O", "O", "Ga", "Ga", "Ga", "Ga", "Ga", "Ga", "Ga", "O", "O", "O", "O", "O", "O", "Ga", "Ga", "Ga", "Ga", "O", "O", "O", "O", "O", "O", "Ga", "Ga", "Ga", "Ga", "O", "O", "O", "O", "O", "O", "Ga", "Ga", "Ga", "Ga", "O", "O", "O", "O", "O", "O", "Ga", "Ga", "Ga", "Ga", "O", "O", "O", "O", "O", "O", "Ga", "Ga", "Ga", "Ga", "O", "O", "O", "O", "O", "O", "Ga", "Ga", "Ga", "Ga", "O", "O", "O", "O", "O", "O", "Ga", "Ga", "Ga", "Ga", "O", "O", "O", "O", "O", "O", "Ga", "Ga", "Ga", "Ga", "O", "O", "O", "O", "O", "O", "Ga", "Ga", "Ga", "Ga", "O", "O", "O", "O", "O", "O", "O", "O", "Ga", "O", "O", "O", "Ga", "Ga", "O", "Ga", "Ga", "Ga", "O", "O", "O", "Ga", "Ga", "O", "O", "O", "W", "W", "W", "W", "W", "W", "W", "W", "C", "C", "C", "C", "C", "C", "C", "C", "W", "W", "W", "W", "W", "W", "W", "W", "C", "C", "C", "C", "C", "C", "C", "C", "W", "W", "W", "W", "W", "W", "W", "W", "C", "C", "C", "C", "C", "C", "C", "C", "W", "W", "W", "W", "W", "W", "W", "W", "C", "C", "C", "C", "C", "C", "C", "C"], "cartesian_positions_angstrom": [[2.977, 5.474, -15.111], [2.999, 2.469, -15.091], [5.871, 8.412, -15.079], [5.887, 11.398, -15.067], [5.87, 5.44, -15.078], [5.894, 2.456, -15.022], [2.972, 8.438, -15.012], [2.97, 11.399, -14.979], [1.519, 3.998, -14.326], [4.444, 3.924, -14.276], [7.32, 6.956, -14.21], [4.451, 1.0, -14.172], [7.332, 9.88, -14.158], [4.422, 6.939, -14.163], [4.426, 9.908, -14.126], [1.545, 0.987, -14.121], [1.612, 5.394, -12.7], [4.258, 5.264, -12.687], [1.788, 2.72, -12.629], [7.133, 8.37, -12.61], [7.112, 11.439, -12.587], [4.624, 11.387, -12.565], [4.614, 8.382, -12.546], [4.263, 2.479, -12.505], [4.484, 0.952, -11.086], [1.652, 4.074, -10.92], [4.312, 3.915, -10.876], [2.978, 6.847, -10.833], [5.834, 5.131, -10.706], [4.377, 11.549, -10.6], [4.442, 8.159, -10.575], [7.211, 8.002, -10.524], [1.284, 1.561, -10.504], [7.39, 9.953, -10.451], [4.342, 1.178, -9.196], [2.962, 4.054, -9.216], [2.93, 5.968, -9.195], [2.729, 2.08, -9.166], [5.748, 7.827, -9.073], [5.845, 5.912, -9.087], [5.992, 1.933, -9.054], [5.99, 9.818, -9.048], [4.372, 10.672, -9.005], [2.728, 9.94, -8.991], [4.296, 0.084, -7.694], [4.178, 3.944, -7.68], [1.586, 3.885, -7.666], [4.409, 11.843, -7.591], [2.903, 7.01, -7.645], [4.499, 7.929, -7.61], [7.124, 7.986, -7.588], [5.788, 4.814, -7.597], [1.387, 1.884, -7.536], [7.313, 10.024, -7.509], [4.347, 10.824, -6.048], [4.353, 1.063, -6.097], [2.995, 4.073, -6.079], [5.712, 7.806, -6.056], [2.736, 9.956, -6.065], [5.953, 1.966, -6.082], [5.929, 9.836, -6.087], [2.772, 2.067, -6.103], [2.864, 5.996, -6.108], [5.836, 5.876, -6.104], [5.802, 4.873, -4.557], [2.89, 7.029, -4.557], [7.328, 10.013, -4.557], [1.364, 1.888, -4.557], [4.192, 3.996, -4.557], [4.5, 7.906, -4.557], [1.58, 3.888, -4.557], [7.111, 8.013, -4.557], [4.309, 0.045, -4.557], [4.382, 11.857, -4.557], [4.339, 10.824, -3.038], [4.352, 1.078, -3.038], [2.982, 4.062, -3.038], [5.709, 7.839, -3.038], [2.729, 9.947, -3.038], [5.962, 1.955, -3.038], [5.926, 9.839, -3.038], [2.766, 2.062, -3.038], [2.847, 5.996, -3.038], [5.844, 5.906, -3.038], [5.802, 4.873, -1.519], [2.89, 7.029, -1.519], [7.328, 10.013, -1.519], [1.364, 1.888, -1.519], [4.192, 3.996, -1.519], [4.5, 7.906, -1.519], [1.58, 3.888, -1.519], [7.111, 8.013, -1.519], [4.309, 0.045, -1.519], [4.382, 11.857, -1.519], [4.339, 10.824, 0.0], [4.352, 1.078, 0.0], [2.982, 4.062, 0.0], [5.709, 7.839, 0.0], [2.729, 9.947, 0.0], [5.962, 1.955, 0.0], [5.926, 9.839, 0.0], [2.766, 2.062, 0.0], [2.847, 5.996, 0.0], [5.844, 5.906, 0.0], [5.802, 4.873, 1.519], [2.89, 7.029, 1.519], [7.328, 10.013, 1.519], [1.364, 1.888, 1.519], [4.192, 3.996, 1.519], [4.5, 7.906, 1.519], [1.58, 3.888, 1.519], [7.111, 8.013, 1.519], [4.309, 0.045, 1.519], [4.382, 11.857, 1.519], [4.339, 10.824, 3.038], [4.352, 1.078, 3.038], [2.982, 4.062, 3.038], [5.709, 7.839, 3.038], [2.729, 9.947, 3.038], [5.962, 1.955, 3.038], [5.926, 9.839, 3.038], [2.766, 2.062, 3.038], [2.847, 5.996, 3.038], [5.844, 5.906, 3.038], [5.802, 4.873, 4.557], [2.89, 7.029, 4.557], [7.328, 10.013, 4.557], [1.364, 1.888, 4.557], [4.192, 3.996, 4.557], [4.5, 7.906, 4.557], [1.58, 3.888, 4.557], [7.111, 8.013, 4.557], [4.309, 0.045, 4.557], [4.382, 11.857, 4.557], [4.341, 10.826, 6.054], [4.344, 1.051, 6.105], [2.994, 4.068, 6.063], [5.708, 7.821, 6.067], [2.726, 9.964, 6.085], [5.943, 1.957, 6.075], [5.925, 9.841, 6.102], [2.765, 2.058, 6.102], [2.864, 5.993, 6.102], [5.844, 5.892, 6.093], [1.372, 1.877, 7.522], [7.306, 10.026, 7.539], [5.802, 4.823, 7.572], [2.893, 7.025, 7.623], [7.116, 7.997, 7.61], [1.59, 3.876, 7.643], [4.408, 11.841, 7.6], [4.495, 7.932, 7.629], [4.207, 3.926, 7.643], [4.29, 0.089, 7.716], [2.707, 9.983, 9.045], [5.815, 5.902, 9.07], [4.362, 10.701, 9.044], [6.016, 1.947, 9.061], [5.972, 9.814, 9.097], [2.899, 5.919, 9.128], [5.717, 7.828, 9.133], [2.993, 4.044, 9.146], [2.764, 2.12, 9.154], [4.374, 1.174, 9.23], [1.391, 1.611, 10.466], [7.357, 9.932, 10.479], [7.204, 7.953, 10.546], [4.446, 11.622, 10.597], [4.365, 8.126, 10.605], [5.792, 5.091, 10.663], [2.949, 6.776, 10.76], [4.285, 3.921, 10.932], [1.55, 4.063, 11.031], [4.374, 0.982, 11.102], [4.363, 2.515, 12.559], [4.374, 8.534, 12.613], [4.356, 11.483, 12.624], [7.27, 11.488, 12.635], [4.315, 5.482, 12.687], [7.253, 8.531, 12.687], [1.464, 2.636, 12.688], [1.502, 5.502, 12.7], [5.805, 7.018, 13.386], [5.849, 1.076, 13.407], [2.9, 1.073, 13.406], [5.792, 10.0, 13.418], [5.785, 4.023, 13.432], [2.934, 9.998, 13.435], [2.915, 7.045, 13.452], [2.94, 4.026, 13.465], [5.811, 8.509, 15.089], [5.812, 2.554, 15.089], [5.812, 5.536, 15.093], [5.807, 11.487, 15.085], [2.907, 11.487, 15.088], [2.927, 2.552, 15.095], [2.914, 8.515, 15.104], [2.915, 5.537, 15.123], [7.262, 10.0, 15.93], [4.363, 10.002, 15.924], [1.47, 1.068, 15.929], [4.373, 1.072, 15.927], [1.461, 4.041, 15.944], [4.37, 4.042, 15.946], [7.265, 7.021, 15.935], [4.367, 7.023, 15.936], [4.358, 11.487, 17.59], [7.261, 11.487, 17.59], [4.372, 2.56, 17.596], [1.467, 2.56, 17.594], [4.369, 5.534, 17.603], [1.462, 5.533, 17.601], [4.364, 8.509, 17.595], [7.267, 8.508, 17.595], [2.908, 9.995, 18.417], [5.813, 9.994, 18.417], [2.922, 1.074, 18.42], [5.826, 1.075, 18.421], [2.916, 4.047, 18.435], [5.824, 4.047, 18.435], [2.913, 7.017, 18.431], [5.82, 7.016, 18.432], [5.809, 11.486, 20.07], [2.903, 11.486, 20.071], [5.826, 2.562, 20.089], [2.918, 2.563, 20.09], [5.827, 5.532, 20.103], [2.914, 5.532, 20.104], [5.82, 8.503, 20.082], [2.91, 8.504, 20.084], [4.362, 9.99, 20.878], [7.262, 9.986, 20.897], [4.369, 1.068, 20.899], [1.47, 1.088, 20.905], [4.37, 4.046, 20.914], [1.469, 4.045, 20.945], [4.369, 7.016, 20.913], [7.274, 7.017, 20.948]]}, "structure_relaxed_in_r2scan": {"lattice_angstrom": [[5.808, 0.0, 0.0], [2.884, 11.902, 0.0], [-1.497, -5.856, 37.692]], "species": ["W", "W", "W", "W", "W", "W", "W", "W", "C", "C", "C", "C", "C", "C", "C", "C", "W", "W", "W", "W", "W", "W", "W", "W", "O", "O", "O", "Ga", "Ga", "O", "O", "O", "Ga", "Ga", "Ga", "Ga", "O", "O", "Ga", "O", "O", "O", "Ga", "O", "O", "O", "O", "O", "Ga", "O", "O", "Ga", "Ga", "Ga", "Ga", "Ga", "Ga", "Ga", "O", "O", "O", "O", "O", "O", "Ga", "Ga", "Ga", "Ga", "O", "O", "O", "O", "O", "O", "Ga", "Ga", "Ga", "Ga", "O", "O", "O", "O", "O", "O", "Ga", "Ga", "Ga", "Ga", "O", "O", "O", "O", "O", "O", "Ga", "Ga", "Ga", "Ga", "O", "O", "O", "O", "O", "O", "Ga", "Ga", "Ga", "Ga", "O", "O", "O", "O", "O", "O", "Ga", "Ga", "Ga", "Ga", "O", "O", "O", "O", "O", "O", "Ga", "Ga", "Ga", "Ga", "O", "O", "O", "O", "O", "O", "Ga", "Ga", "Ga", "Ga", "O", "O", "O", "O", "O", "O", "Ga", "Ga", "Ga", "Ga", "O", "O", "O", "O", "O", "O", "O", "O", "Ga", "O", "O", "O", "Ga", "Ga", "O", "Ga", "Ga", "Ga", "O", "O", "O", "Ga", "Ga", "O", "O", "O", "W", "W", "W", "W", "W", "W", "W", "W", "C", "C", "C", "C", "C", "C", "C", "C", "W", "W", "W", "W", "W", "W", "W", "W", "C", "C", "C", "C", "C", "C", "C", "C", "W", "W", "W", "W", "W", "W", "W", "W", "C", "C", "C", "C", "C", "C", "C", "C", "W", "W", "W", "W", "W", "W", "W", "W", "C", "C", "C", "C", "C", "C", "C", "C"], "cartesian_positions_angstrom": [[3.01, 5.466, -15.146], [3.021, 2.471, -15.121], [5.897, 8.42, -15.119], [5.911, 11.398, -15.105], [5.882, 5.449, -15.114], [5.903, 2.463, -15.074], [2.998, 8.438, -15.052], [2.989, 11.389, -15.034], [1.534, 4.007, -14.356], [4.456, 3.96, -14.404], [7.336, 6.978, -14.236], [4.471, 1.002, -14.216], [7.333, 9.885, -14.145], [4.466, 6.908, -14.161], [4.437, 9.909, -14.097], [1.588, 1.008, -14.156], [1.658, 5.45, -12.704], [4.288, 4.906, -12.652], [1.772, 2.861, -12.632], [7.132, 8.336, -12.641], [7.134, 11.43, -12.598], [4.629, 11.506, -12.616], [4.614, 8.311, -12.593], [4.346, 2.284, -12.447], [4.506, 0.883, -11.006], [1.703, 4.034, -10.816], [4.367, 3.848, -10.736], [2.843, 6.824, -10.823], [5.905, 5.101, -10.702], [4.388, 11.62, -10.62], [4.396, 8.03, -10.634], [7.164, 8.076, -10.481], [1.219, 1.621, -10.533], [7.385, 9.977, -10.46], [4.321, 1.175, -9.156], [3.02, 4.044, -9.257], [2.928, 5.962, -9.169], [2.71, 2.067, -9.128], [5.708, 7.841, -9.125], [5.849, 5.932, -9.078], [5.972, 1.93, -9.021], [5.956, 9.835, -9.023], [4.363, 10.736, -9.035], [2.731, 9.969, -8.983], [4.289, 0.075, -7.659], [4.186, 3.956, -7.658], [1.588, 3.893, -7.617], [4.401, 11.859, -7.577], [2.893, 7.01, -7.649], [4.495, 7.92, -7.61], [7.118, 7.993, -7.565], [5.795, 4.838, -7.603], [1.39, 1.903, -7.547], [7.308, 10.013, -7.522], [4.344, 10.828, -6.063], [4.356, 1.068, -6.096], [2.991, 4.077, -6.107], [5.71, 7.812, -6.085], [2.73, 9.966, -6.052], [5.96, 1.955, -6.062], [5.926, 9.84, -6.061], [2.773, 2.066, -6.074], [2.862, 6.001, -6.096], [5.829, 5.885, -6.086], [5.802, 4.873, -4.557], [2.89, 7.029, -4.557], [7.328, 10.013, -4.557], [1.364, 1.888, -4.557], [4.192, 3.996, -4.557], [4.5, 7.906, -4.557], [1.58, 3.888, -4.557], [7.111, 8.013, -4.557], [4.309, 0.045, -4.557], [4.382, 11.857, -4.557], [4.339, 10.824, -3.038], [4.352, 1.078, -3.038], [2.982, 4.062, -3.038], [5.709, 7.839, -3.038], [2.729, 9.947, -3.038], [5.962, 1.955, -3.038], [5.926, 9.839, -3.038], [2.766, 2.062, -3.038], [2.847, 5.996, -3.038], [5.844, 5.906, -3.038], [5.802, 4.873, -1.519], [2.89, 7.029, -1.519], [7.328, 10.013, -1.519], [1.364, 1.888, -1.519], [4.192, 3.996, -1.519], [4.5, 7.906, -1.519], [1.58, 3.888, -1.519], [7.111, 8.013, -1.519], [4.309, 0.045, -1.519], [4.382, 11.857, -1.519], [4.339, 10.824, 0.0], [4.352, 1.078, 0.0], [2.982, 4.062, 0.0], [5.709, 7.839, 0.0], [2.729, 9.947, 0.0], [5.962, 1.955, 0.0], [5.926, 9.839, 0.0], [2.766, 2.062, 0.0], [2.847, 5.996, 0.0], [5.844, 5.906, 0.0], [5.802, 4.873, 1.519], [2.89, 7.029, 1.519], [7.328, 10.013, 1.519], [1.364, 1.888, 1.519], [4.192, 3.996, 1.519], [4.5, 7.906, 1.519], [1.58, 3.888, 1.519], [7.111, 8.013, 1.519], [4.309, 0.045, 1.519], [4.382, 11.857, 1.519], [4.339, 10.824, 3.038], [4.352, 1.078, 3.038], [2.982, 4.062, 3.038], [5.709, 7.839, 3.038], [2.729, 9.947, 3.038], [5.962, 1.955, 3.038], [5.926, 9.839, 3.038], [2.766, 2.062, 3.038], [2.847, 5.996, 3.038], [5.844, 5.906, 3.038], [5.802, 4.873, 4.557], [2.89, 7.029, 4.557], [7.328, 10.013, 4.557], [1.364, 1.888, 4.557], [4.192, 3.996, 4.557], [4.5, 7.906, 4.557], [1.58, 3.888, 4.557], [7.111, 8.013, 4.557], [4.309, 0.045, 4.557], [4.382, 11.857, 4.557], [4.332, 10.838, 6.072], [4.343, 1.047, 6.12], [2.988, 4.065, 6.103], [5.701, 7.825, 6.099], [2.715, 9.981, 6.07], [5.944, 1.937, 6.051], [5.913, 9.845, 6.078], [2.766, 2.05, 6.066], [2.859, 5.993, 6.079], [5.826, 5.901, 6.072], [1.37, 1.907, 7.528], [7.292, 10.014, 7.548], [5.798, 4.82, 7.557], [2.868, 7.007, 7.617], [7.106, 8.008, 7.564], [1.58, 3.877, 7.574], [4.392, 11.865, 7.59], [4.473, 7.916, 7.638], [4.194, 3.943, 7.638], [4.273, 0.076, 7.707], [2.714, 9.998, 9.028], [5.828, 5.904, 9.03], [4.352, 10.771, 9.074], [5.962, 1.97, 9.01], [5.922, 9.81, 9.084], [2.87, 5.897, 9.089], [5.653, 7.806, 9.179], [3.063, 4.032, 9.256], [2.742, 2.123, 9.112], [4.338, 1.163, 9.237], [1.301, 1.696, 10.475], [7.362, 9.91, 10.483], [7.15, 8.01, 10.452], [4.442, 11.735, 10.596], [4.371, 7.785, 10.749], [5.875, 5.056, 10.632], [2.744, 6.753, 10.735], [4.332, 3.942, 10.843], [1.638, 4.051, 10.963], [4.409, 0.922, 11.079], [4.407, 2.514, 12.574], [4.397, 8.651, 12.633], [4.391, 11.341, 12.608], [7.296, 11.478, 12.666], [4.374, 5.539, 12.664], [7.279, 8.57, 12.747], [1.515, 2.641, 12.698], [1.554, 5.53, 12.684], [5.852, 7.019, 13.395], [5.891, 1.087, 13.384], [2.926, 1.086, 13.373], [5.829, 10.026, 13.517], [5.814, 4.04, 13.401], [2.95, 10.022, 13.516], [2.969, 7.034, 13.446], [2.999, 4.055, 13.429], [5.844, 8.524, 15.127], [5.852, 2.562, 15.085], [5.849, 5.549, 15.104], [5.839, 11.499, 15.123], [2.94, 11.5, 15.119], [2.961, 2.562, 15.095], [2.951, 8.519, 15.133], [2.961, 5.557, 15.129], [7.295, 10.014, 15.959], [4.393, 10.008, 15.96], [1.504, 1.083, 15.933], [4.408, 1.089, 15.927], [1.498, 4.056, 15.927], [4.406, 4.058, 15.936], [7.304, 7.017, 15.946], [4.404, 7.028, 15.948], [4.387, 11.501, 17.612], [7.294, 11.498, 17.611], [4.406, 2.573, 17.603], [1.5, 2.572, 17.604], [4.404, 5.544, 17.62], [1.496, 5.541, 17.612], [4.396, 8.519, 17.624], [7.299, 8.521, 17.616], [2.937, 10.011, 18.436], [5.844, 10.006, 18.434], [2.954, 1.092, 18.43], [5.86, 1.091, 18.431], [2.949, 4.059, 18.439], [5.856, 4.056, 18.438], [2.945, 7.026, 18.442], [5.853, 7.027, 18.441], [5.84, 11.499, 20.09], [2.932, 11.498, 20.098], [5.86, 2.574, 20.113], [2.947, 2.574, 20.108], [5.859, 5.542, 20.121], [2.944, 5.544, 20.121], [5.852, 8.517, 20.105], [2.939, 8.515, 20.108], [4.392, 10.005, 20.907], [7.289, 10.001, 20.914], [4.401, 1.087, 20.922], [1.506, 1.102, 20.93], [4.403, 4.063, 20.94], [1.495, 4.067, 20.962], [4.401, 7.032, 20.936], [7.306, 7.031, 20.957]]}}], "notes_on_the_results": {"notes": ["at electron barriers under 0.31 eV the Fermi level is inside r²SCAN's own conduction band, whose electrons may hold the barrier up", "the search could add or remove atoms at the chemical potentials given, as if from a reservoir, and the interface energy includes what that gained; had the two crystals been their only source, with pure elements left over, the same cells would give 3.57 J/m², or less if those elements reacted in turn", "the valence edge is the highest level on the k-mesh, without spin–orbit coupling, so the gap and the hole barrier may be a little over this method's converged values"]}, "run_times": ["structure search with the learned potential PET-MAD, 3 runs (217 to 248 atoms): 1,070 to 1,276 s each on 16 vCPUs (AMD EPYC).", "r²SCAN relaxation, 3 runs (217 to 248 atoms): 568 to 1,264 s each on 16 vCPUs (Intel Xeon).", "r²SCAN single point (217 atoms): 1,379 s on 16 vCPUs (Intel Xeon).", "r²SCAN single point, 2 runs (238 to 248 atoms): 636 to 955 s each on 16 vCPUs (Intel Xeon)."]}